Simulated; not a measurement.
{"material": "Im-3m W(110) on Pnma HfSi(110)", "family": "joints between two conductors", "design": {"substrate": "HfSi", "film": "W", "fit": 1}, "method": "One abrupt interface between two stoichiometric slabs in vacuum, at 0 K, with the film strained to the substrate. Indices are on the axes of each space group's standard setting. Each crystal was relaxed beforehand in r²SCAN+rVV10 in VASP. The learned potential PET-MAD ranked its faces and endings, and with D3 chose the arrangement, and but for magnetic metals and some other magnets set the film's thinning and inner displacements and each slab's far face, which DFT holds as they are. r²SCAN+rVV10 in our DFT code (PAW, 480 eV, dipole correction) relaxed up to 6 Å on each side of the interface, and the same atoms of each slab alone, for up to three pairs of endings. The values are those of the pair with the highest work of separation less the cost of its two cuts, which is the potential's less what the bare slabs gain in DFT.", "check_against_measurements": {"summary": "The works were compared with published values for 30 pairs. The 6 pairs of solid elements, whose values rest on estimated surface energies, were 0.27 J/m² off (root mean square), but the 24 of a metal on a carbide, nitride or boride, mostly measured as liquid drops and then raised by 28% (the median by which the solid metals' calculated surface energies exceed their liquids' measured surface tensions), were 1.3 J/m² too high on average, and their differences hardly beat predicting none (1.15 against 1.26 J/m²). The work functions of 41 faces, nearly all of elements, were 0.31 eV off, and 0.11 eV too low on average. Works between other compounds, and the distance, are unchecked. About a fifth of the library was added after this comparison: most of its magnets, ordered alloys and semimetals, every crystal of over 24 atoms, and those with Pr, Nd or a noble gas.", "properties": {"work of separation": {"bar": "missed, with an error in a change of 1.18 J/m², against a bar of 0.45 and 1.44 for predicting no change", "least_change_taken_as_resolved": "1.45 J/m²"}, "contact potential": {"bar": "missed, with an error in a change of 0.41 eV, against a bar of 0.30 and 0.82 for predicting no change", "least_change_taken_as_resolved": "0.45 eV"}}}, "warnings": ["Nothing tests how far the two crystals would react in time, or whether this interface could be grown. Other faces, endings or oxygen contents can give very different values."], "caution": "Some of these results are doubtful; see the notes after them.", "substrate": {"formula": "HfSi", "space_group": "Pnma", "lattice_lengths_A": [6.853, 3.761, 5.218], "face": "(110)", "cells_in_the_ending": 1, "outer_planes_before_relaxing": "Si, Hf at 0.4 Å, Hf at 0.9 Å, Si₂ at 1.5 Å (the cut goes through a plane of Si₂, and leaves it partly filled, with Si)", "on_the_relaxed_bare_face": "each element's outermost atom lies at a depth of 0.0 Å for Si and 0.6 Å for Hf", "bare_work_function_eV": 4.09}, "film": {"formula": "W", "space_group": "Im-3m", "lattice_lengths_A": [3.159, 3.159, 3.159], "face": "(110)", "cells_in_the_ending": 1, "outer_planes_before_relaxing": "W, W at 2.2 Å", "note": "The lattice lengths are the unstrained crystal's, and the bare levels the strained film's.", "bare_work_function_eV": 5.07}, "fit": "6 cells of W(110) on 1 of HfSi(110), with [1-1-1] along [001], in 40.8 Å² and 64 atoms; the film is strained by +1.0% and −4.6% in the plane and +1.5% along its normal", "values": {"work_of_separation_J_per_m2": 4.08, "shortest_distance_across_A": 2.46, "contact_potential_eV": 0.98}, "standard_errors": {"work_of_separation_J_per_m2": 0.06, "contact_potential_eV": 0.15, "shortest_distance_across_A": 0.02}, "definitions": {"work_of_separation_J_per_m2": "The energy to part the interface into two relaxed slabs, with the film still strained.", "shortest_distance_across_A": "The shortest distance between an atom of the substrate and one of the film.", "contact_potential_eV": "The film's work function less the substrate's, on the bare faces that join.", "standard_errors": "Rough allowances for tied endings, a field in a slab, charge in r²SCAN's bands or a semimetal's gap on the k-mesh. They aren't statistical, and leave out the method's own error."}, "search": ["the learned potential PET-MAD, with D3's dispersion, relaxed 32 placings of 2 pairs of endings, and has a work of separation of 4.42 J/m² for this one", "HfSi ends, before relaxing and in one cell of its face, in Si, Hf at 0.4 Å, Hf at 0.9 Å, Si₂ at 1.5 Å (the cut goes through a plane of Si₂, and leaves it partly filled, with Si)"], "other_endings": ["in the same DFT with HfSi ending in Hf, Si₂ at 0.6 Å, Hf at 1.2 Å, Hf at 1.6 Å, which ranks 0.08 J/m² behind: contact potential +1.29 eV and work of separation 3.96 J/m², with a bare work function of 3.78 eV for HfSi and W–Si nearest across (its joined cell's furthest atom, of Hf, moved 0.51 Å)", "another pair of endings ties with the first, in this ranking or in the potential's alone, so its values could have come first"], "bonding": "shortest distance across 2.46 Å (W–Si, the film's atom first); contacts within 1.17 times their covalent radii and 0.7 Å of both atoms' shortest: W–Si 27.0 per nm² at 2.46–3.10 Å, W–Hf 9.8 per nm² at 2.81–2.92 Å", "structure": {"cell_A": [[5.218, 0.0, 0.0], [0.0, 7.817, 0.0], [0.0, 0.0, 38.4]], "symbols": "Si Hf Hf Si Si Hf Hf Si Si Hf Hf Si Si Hf Hf Si Si Hf Hf Si Si Hf Hf Si Si Hf Hf Si W W W W W W W W W W W W W W W W W W W W W W W W W W W W W W W W W W W W", "substrate_atoms": 28, "positions_from_the_learned_potential_A": [[0.66, 5.69, 7.2], [3.25, 4.98, 7.84], [1.99, 0.05, 8.33], [4.56, 7.2, 8.45], [1.95, 2.69, 8.74], [4.59, 1.88, 9.41], [0.63, 4.86, 9.83], [3.32, 4.04, 10.28], [0.68, 7.44, 10.57], [3.25, 6.63, 10.97], [1.96, 1.83, 11.45], [4.5, 1.01, 11.93], [1.89, 4.42, 12.19], [4.56, 3.6, 12.62], [0.64, 6.63, 13.07], [3.3, 5.84, 13.47], [0.77, 1.37, 13.88], [3.32, 0.59, 14.37], [2.03, 3.58, 14.75], [4.66, 2.8, 15.2], [1.93, 6.23, 15.36], [4.58, 5.44, 15.68], [0.72, 0.46, 16.58], [3.38, 7.52, 17.57], [0.94, 2.61, 18.02], [3.47, 2.42, 17.49], [1.84, 5.17, 17.7], [4.43, 5.04, 18.2], [0.02, 7.57, 31.2], [0.89, 6.27, 29.02], [0.02, 7.58, 26.76], [0.89, 6.28, 24.5], [0.02, 7.59, 22.22], [0.83, 6.3, 20.03], [0.89, 2.36, 31.2], [1.76, 1.06, 29.02], [0.89, 2.37, 26.76], [1.76, 1.06, 24.49], [0.9, 2.34, 22.22], [1.82, 1.03, 19.88], [1.76, 4.97, 31.2], [2.63, 3.67, 29.02], [1.76, 4.97, 26.76], [2.63, 3.66, 24.5], [1.76, 4.97, 22.27], [2.65, 3.65, 19.99], [2.63, 7.57, 31.2], [3.5, 6.27, 29.02], [2.63, 7.58, 26.76], [3.5, 6.28, 24.5], [2.63, 7.6, 22.24], [3.44, 6.32, 20.06], [3.5, 2.36, 31.2], [4.37, 1.06, 29.02], [3.5, 2.37, 26.76], [4.37, 1.06, 24.49], [3.5, 2.35, 22.22], [4.44, 1.02, 19.82], [4.37, 4.97, 31.2], [0.02, 3.67, 29.02], [4.37, 4.97, 26.76], [0.02, 3.66, 24.5], [4.36, 4.97, 22.28], [0.03, 3.66, 20.08]], "relaxed_positions_A": [[0.66, 5.69, 7.2], [3.25, 4.98, 7.84], [1.99, 0.05, 8.33], [4.56, 7.2, 8.45], [1.95, 2.69, 8.74], [4.59, 1.88, 9.41], [0.63, 4.86, 9.83], [3.32, 4.04, 10.28], [0.68, 7.44, 10.57], [3.25, 6.63, 10.97], [1.96, 1.83, 11.45], [4.5, 1.01, 11.93], [1.89, 4.42, 12.19], [4.56, 3.6, 12.62], [0.66, 6.64, 13.09], [3.31, 5.85, 13.48], [0.79, 1.38, 13.91], [3.34, 0.59, 14.37], [2.03, 3.62, 14.76], [4.64, 2.82, 15.2], [1.95, 6.25, 15.41], [4.59, 5.46, 15.69], [0.69, 0.44, 16.6], [3.31, 7.52, 17.57], [0.98, 2.53, 18.11], [3.53, 2.46, 17.51], [1.8, 5.09, 17.7], [4.41, 5.1, 18.23], [0.05, 7.59, 31.27], [0.92, 6.29, 29.08], [0.05, 7.6, 26.82], [0.92, 6.3, 24.55], [0.05, 7.61, 22.27], [0.83, 6.34, 20.02], [0.92, 2.38, 31.27], [1.79, 1.08, 29.08], [0.92, 2.39, 26.82], [1.79, 1.08, 24.55], [0.92, 2.37, 22.27], [1.87, 1.04, 19.97], [1.79, 4.99, 31.27], [2.66, 3.69, 29.08], [1.79, 4.99, 26.82], [2.66, 3.69, 24.55], [1.78, 4.99, 22.3], [2.67, 3.69, 20.02], [2.66, 7.59, 31.27], [3.53, 6.29, 29.08], [2.66, 7.6, 26.82], [3.53, 6.3, 24.56], [2.65, 7.62, 22.29], [3.44, 6.35, 20.1], [3.53, 2.38, 31.27], [4.4, 1.08, 29.08], [3.53, 2.39, 26.82], [4.4, 1.09, 24.55], [3.53, 2.38, 22.27], [4.48, 1.05, 19.88], [4.4, 4.99, 31.27], [0.05, 3.69, 29.08], [4.4, 4.99, 26.82], [0.05, 3.69, 24.55], [4.39, 5.0, 22.31], [0.05, 3.68, 20.12]], "largest_force_eV_per_A": 0.036}, "notes_on_the_results": {"warnings": ["The joined cell has rearranged, moving an atom of Si in HfSi by 1.2 Å, and another search could end elsewhere."]}, "run_times": ["structure search with the learned potential PET-MAD and D3 (64 atoms): 100 s on 16 vCPUs (AMD EPYC).", "r²SCAN+rVV10 relaxation of a slab in our DFT code, 5 runs (28 to 64 atoms): 43 to 250 s each on 16 vCPUs (Intel Xeon).", "r²SCAN+rVV10 single point of a slab in our DFT code, 5 runs (28 to 64 atoms): 29 to 403 s each on 16 vCPUs (Intel Xeon)."]}